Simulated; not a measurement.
{"formula": "Y2Co2Te", "space_group": "P6_3/mmc", "property": "altermagnetism and spin splitting", "method": {"name": "r²SCAN", "program": "dft", "known_error": "Its classing of a given order agreed with a second analysis for all 137 antiferromagnets in our tests, and r²SCAN overstated the largest splitting by 40% in the one metal that we set against photoemission (Yang et al., arXiv:2405.12575)."}, "notes": ["The remaining notes are on the crystal's structure and ground state.", "r²SCAN can give a metal moments that are too large, or that the real one lacks, and can choose the wrong order."], "caution": "The crystal's structure or ground state is in some doubt; see the notes after the results.", "structure": {"cell": {"a": 3.988, "c": 16.23}, "sites": [["Y", "4e", 0, 0, 0.1169], ["Co", "4f", "1/3", "2/3", 0.5055], ["Te", "2c", "1/3", "2/3", 0.25]], "relaxed_in": "r²SCAN", "starting_structure": "a calculated one, made by putting other elements into a structure from the Materials Project or the Crystallography Open Database and relaxing it with the learned potential PET-OMat"}, "values": {"is_altermagnet": true, "largest_spin_moment_within_a_sphere_μB": 1.66, "wave_type": "g", "mean_splitting_in_the_top_1_eV_of_filled_states_eV": 0.004, "mean_splitting_in_the_bottom_1_eV_of_empty_states_eV": 0.014, "largest_splitting_in_those_filled_states_eV": 0.049, "largest_spin_polarisation_of_a_current_percent": 0, "is_clearly_below_other_sorts_of_order": false, "best_other_order_less_best_altermagnet_meV_per_magnetic_atom": -1.1}, "ground_state": {"method": "r²SCAN", "program": "dft", "energy_above_hull_meV_per_atom": 0, "magnetic_order": "antiferromagnetic", "kind_of_order_is_decided_in_this_method": false}, "notes_on_the_results": {"notes": ["In the calculated order, spins are parallel out to 6.91 Å, and opposed in all of the Co–Co pairs at 7.94 Å and in none at 7.98 Å. The real crystal's pattern can be another.", "It is an altermagnet, of g-wave type. No translation or inversion takes one spin's atoms to the other's, but a sixfold screw rotation does. So the two spins' bands are split, with a sign that changes across four surfaces through Γ. Of the orders that were searched, the best that isn't an altermagnet lies within 4 meV per Co of it, which is too close to rank. An order that alternates from cell to cell is no altermagnet. For each of the 3 distinct ways to double the cell, the one that is most like this order was also run, with no atom moved from this order's own relaxed structure. The lowest of those, which alternates across the (001) planes, lies within 4 meV per Co of it, which is too close to rank. The energy that is given for the best other order counts the lowest of the doubled cells too.", "The splittings leave out spin–orbit coupling, and are between each band and the same band of the other spin at its k-point. A mean splitting is over a mesh of 1,009 k-points that is skewed to keep off the planes where symmetry allows no splitting. The largest splitting found in the top 1 eV of the filled states is 0.049 eV, between 0.00 and +0.04 eV from the Fermi level, at a point near k = (0.37, 0.24, 0.16). Bands are paired in order of energy, which understates a splitting where they cross. By its symmetry, a current is unpolarised in every direction. Here k is in the reciprocal axes of the conventional cell.", "The remaining notes are on the crystal's structure and ground state.", "The magnetic order is undecided, since the lowest states are too close to rank with confidence."]}, "run_times": {"this_property": ["r²SCAN single point with band energies (10 atoms, 588 k-points, bands at 504 k-points, spin-polarised): 44 s on 16 vCPUs (AMD EPYC).", "r²SCAN single point, 4 runs (spin-polarised): from 12 s (10 atoms, 400 k-points) to 46 s (20 atoms, 200 k-points) on 16 vCPUs (AMD EPYC), summing to 1.9 min.", "Together these used 42 vCPU-minutes."]}}